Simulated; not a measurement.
{"defect": "a dangling bond on Ge, backed by two Ge and one O", "passivant": "H", "place": "0.6 Å into the Ge from interface 1, Ge(001) under SiO₂", "stack": "SiO₂ on Ge(001)", "series": ["one dangling bond's passivants (at H98, a dangling bond on Ge, backed by two Ge and one O) in a stack of SiO₂ on Ge(001), by the passivant", "H on the dangling bonds in a stack of SiO₂ on Ge(001)"], "model": "The clean cell has 201 atoms and is 11.4 × 11.4 Å in the plane. It repeats 17 Å of Ge and 12 Å of amorphous SiO₂, with no vacuum. In the plane the Ge has r²SCAN's lattice constant (a = 5.677 Å). The film is one small, fully bonded network of about 2.2 g/cm³, which stands in for the glass. The channel's atoms with one, two and three bonds to O number 2, 5 and 0 at interface 1, and 2, 6 and 0 at interface 2. The cell is one of 48 networks that were annealed by switching bonds under a model of springs, with four H atoms on chosen sorts of site. The learned potential PET-MAD relaxed the lowest, and r²SCAN chose among eight for a low energy, a clean gap, a small field in the channel and a usual density. The cell was aged until 47 anneals and pushes with PET-MAD proposed nothing that r²SCAN put 0.01 eV lower. r²SCAN then relaxed its atoms and its period. A real interface has many local structures, and this is only one.", "method": "Plane-wave PAW DFT in our DFT code, with waves that fade out about a cutoff of 510 eV and end at 561, the one k-point (¼, ¼, ¼) and 0.01 eV of Gaussian smearing. The meta-GGA r²SCAN and the screened hybrid HSE06 each relaxed all the atoms, at a fixed lattice. The learned potential PET-MAD, which knows no charge, relaxed 11 starts of the bare defect and 13 with the passivant, and proposed their forms. Rough neutral single points, and then the relaxed states' orbitals, suggested which charges could be stable with the Fermi level between about -1.6 and 2.5 eV on HSE06's scale below. No charge past ±4 was tried, nor past ±2 in a cell that differs from the clean one only by an O atom or an added H. r²SCAN relaxed the likeliest forms, and any that were built by rule, with the charge +1, 0 or −1 when bare and 0 with the passivant. In each charge that the passivated one held, it also relaxed any new form among the lowest two that another learned potential found from those forms and 32 or more distortions. HSE06 relaxed the lowest of them, and further starts. Each charge's lowest state was then solved again with a free spin and a search for lower electronic states. A charge counts only if it stays at the defect, and its periodic images are removed by this study's own solution of Komsa and Pasquarello's model for layered dielectrics. The single points are only of the charges that HSE06 holds. So small a cell can't show a shallow level. A layer's band edges are calculated apart, in the same functional on a k-mesh, and lined up by the potential at its inner atoms. They are the bulk material's, and lack a thin layer's confinement, though a monolayer's are those of the lone sheet. A crystal's have r²SCAN's shift from spin–orbit coupling, which nothing else has, and a glass's lie in the tails of its bands. No energy has vibrations or temperature.", "known_errors": "Against 10 measured activation energies of H₂'s reaction with dangling bonds and of the H's loss, with zero-point terms, HSE06 was 0.35 eV off on average (16% of their size). That missed our marks, but beat predicting no change between like cases. The others' mean misses were: HISS 0.36 eV (17%), r²SCAN 0.39 eV (18%). At the Si and Ge of a channel, its barriers counted from H₂ in the gas were on average 0.33 eV too low (21%), and its energies to free an H atom 0.48 eV too high (18%). Some of the measured barriers count from H₂ dissolved in the oxide, which could move that first error by 0.1 eV (6%) either way. Those are all in Si, SiGe, SiC or SiO₂, and no other material's, passivant's or step's energy was checked. r²SCAN's anharmonic X–H stretches were on average 2.6% from 12 measured ones, some of them on free surfaces. That failed our check, as it did no better between like cases than predicting no change. Against 10 measured levels of dangling bonds at Si and SiC under SiO₂, HSE06 was 0.58 eV off on average (28% of the gap). That failed our check, as it did no better between like cases than predicting no change. On Si its +1/0 levels were on average 0.31 eV too low (28%), and its 0/−1 levels 0.13 eV too high (12%). On SiC those of a C adatom over a second-layer C, which may not be the measured centre, were 2.01 eV too high (62%). Against 46 measured levels of main-group defects in bulk crystals, placed in the middle of such stacks' channels, HSE06 gave a value for 43, and was 0.13 eV off on average (7% of the gap). That missed our marks, but beat predicting no change between like cases. Against 24 measured levels of transition metals placed likewise, HSE06 was 0.18 eV off on average (13% of the gap). That passed our check. Against 9 measured levels in insulators, which are less surely assigned, HSE06 gave a value for 7, and was 0.54 eV off on average (8% of the insulator's calculated gap), mostly too low. That missed our marks, but beat predicting no change between like cases. Against 36 measured valence offsets at insulators, HSE06 was 0.73 eV off on average (36% of their size), mostly too low. That missed our marks, but beat predicting no change between like cases. HSE06's isotropic hyperfine couplings were a median of 22% from 9 measured ones. That missed our marks, but beat predicting no change between like cases. A 4×4 k-mesh moved r²SCAN's formation energies of seven defects by up to 0.03 eV (about 1%) in a stack on Si that is 12 Å wide, and a Si vacancy's by 0.18 eV (about 5%) in one of 11 Å. The search for forms had one round unless the method says two, and it can miss a lower one, above all in a glass. After one round, a harder search put some charge over 0.1 eV lower in r²SCAN in 18 of 70 random defects, by 0.55 eV on average (19% of those formation energies) and up to 1.3. After two, a third round did so in 8 of 50 others, by 0.47 eV on average (23% of those formation energies) and up to 1.0. A state with fewer than two unpaired electrons had our DFT code's light search for lower electronic states, and its standard one lowered none of 180 such states. In 139 defects, VASP's r²SCAN levels on the same structures differed by 0.02 eV on average (0.8% of the first layer's HSE06 gap). In 73 cases drawn at random, a wider search from another seed found a passivated form over 0.1 eV lower in r²SCAN for 21, by up to 3.44 eV (74% of its binding energy). In 69 cases, VASP's r²SCAN binding energy on the same structures differed by 0.03 eV on average (0.5%).", "notes": ["The passivated site is the clean stack's own, which was built round this H.", "In each charge the search preferred forms in which the passivant stays as a cap on that atom. One with other bonds can be lower.", "The lone interstitial: In HSE06's charge +1 it brings the new bonds Ge49–H202 and Ge58–H202. In HSE06's charge −1 it brings the new bond Ge58–H202.", "With the passivant: No other charge was run, as no form had an orbital at the defect that could take one in that range. This cell can't show a shallow level."], "conventions": "Edges, levels and orbitals count from each functional's own valence edge of Ge, where that layer comes nearest to the bare defect, though a lone interstitial inside that layer counts from the edge at its own place. A built-in field makes that edge vary with depth, which moves any energy that changes the charge. A binding energy is what it takes to remove the passivant, and a reaction energy is negative where passivation gives energy off. An energy at an edge or at mid-gap has the Fermi level there in Ge, and each defect in its lowest held charge. Atoms keep their numbers in the clean stack, added ones follow those, and z runs across the layers. Each near atom is at its periodic image nearest the defect, so a bond may cross the cell's edge. An IAO charge is an atom's charge in our DFT code's intrinsic atomic orbitals.", "band_edges_eV": {"HSE06": {"Ge": {"valence": 0.0, "conduction": 0.67}, "amorphous SiO₂": {"valence": -3.39, "conduction": 4.09}}, "HISS": {"Ge": {"valence": 0.0, "conduction": 0.93}, "amorphous SiO₂": {"valence": -3.91, "conduction": 4.63}}, "TASK": {"Ge": {"valence": 0.0, "conduction": 0.73}, "amorphous SiO₂": {"valence": -3.02, "conduction": 5.48}}, "r²SCAN": {"Ge": {"valence": 0.0, "conduction": 0.26}, "amorphous SiO₂": {"valence": -2.72, "conduction": 3.65}}, "G₀W₀ from HSE06, in the bulk crystal, on HSE06's scale, with no like correction to the defect's levels": {"known_error": "G₀W₀'s edges aren't shown to be better than the hybrids'.", "Ge": {"valence": -0.51, "conduction": 0.27}}}, "binding_energy_eV": {"against a free H atom": {"with both in charge 0": {"HSE06": 3.13, "HISS": 3.25, "r²SCAN": 3.16}, "at the valence edge": {"HSE06": 3.0, "HISS": 2.98, "r²SCAN": 2.97}, "at mid-gap": {"HSE06": 2.83, "HISS": 3.09, "r²SCAN": 2.84}, "at the conduction edge": {"HSE06": 2.5, "HISS": 2.62, "r²SCAN": 2.71}}, "against interstitial H, as found at one place 7.0 Å into the Ge": {"at the valence edge, where HSE06 gives that the charge +1": {"HSE06": 1.97, "r²SCAN": 1.99}, "at mid-gap, where HSE06 gives that the charge +1": {"HSE06": 2.14, "r²SCAN": 1.99}, "at the conduction edge, where HSE06 gives that the charge −1": {"HSE06": 1.51, "r²SCAN": 1.84}}}, "reaction_energy_at_mid-gap_eV": {"exchanging atoms with H₂ molecules": {"HSE06": -0.57, "HISS": -0.83, "r²SCAN": -0.5}}, "effect on the gap of Ge": {"bare, it has a deep level in the gap; with the passivant, it is neutral across the gap": ["HSE06", "HISS"], "bare, it has the charge −1 across the gap, as a fixed charge or an ionised acceptor; with the passivant, it is neutral across the gap": ["r²SCAN"]}, "lowest_held_charges_as_the_Fermi_level_rises_through_that_gap": {"bare": {"HSE06": ["+1", "−1"], "HISS": ["+1", "0", "−1"], "TASK": ["−1"], "r²SCAN": ["−1"]}, "passivated": {"HSE06": ["0"], "HISS": ["0"], "r²SCAN": ["0"]}}, "charge_transition_levels_eV": {"bare": {"+1/0, which are never the lowest together in HSE06": {"HSE06": 0.14, "HISS": 0.27, "TASK": -0.24, "r²SCAN": -0.15}, "+1/−1": {"HSE06": 0.08, "HISS": 0.29, "TASK": -0.16, "r²SCAN": -0.17}, "0/−1, which are never the lowest together in HSE06": {"HSE06": 0.03, "HISS": 0.31, "TASK": -0.08, "r²SCAN": -0.19}}, "passivated": "No deep level was found."}, "agreement_of_the_functionals": {"spread_of_the_binding_energy_at_mid-gap": "0.26 eV, or 9% of HSE06's binding energy", "all_give_the_reaction_with_the_elements_one_sign": true, "all_give_one_effect_on_the_gap": false}, "bare_at_mid-gap_in_HSE06": [{"charge": "−1", "net_spin_moment_mu_B": 0, "atoms": [{"atom": "Ge94", "bonds_angstrom": {"O173": 1.813, "Ge86": 2.557, "Ge85": 2.569}, "bond_angles_degrees": [90.0, 105.0, 107.0], "iao_charge": 0.37, "iao_charge_in_the_clean_stack": 0.61}], "largest_move_of_a_host_atom_angstrom": {"within 5 Å": 0.57, "beyond": 0.05}, "localised_orbitals": [{"eV": -0.37, "spin": "both", "filling": 1.0, "share_on_the_near_atoms": 0.56, "largest_shares": {"Ge94": 0.26, "Ge86": 0.11, "Ge85": 0.08, "Ge77": 0.04}}], "included_correction_for_periodic_images_eV": 0.03}], "passivated_in_HSE06": [{"charge": "0", "net_spin_moment_mu_B": 0, "atoms": [{"atom": "Ge94", "bonds_angstrom": {"H98": 1.53, "O173": 1.776, "Ge86": 2.436, "Ge85": 2.446}, "bond_angles_degrees": [102.2, 105.0, 105.4, 107.7, 117.1, 117.8], "iao_charge": 0.61, "iao_charge_in_the_clean_stack": 0.61}, {"atom": "H98", "bonds_angstrom": {"Ge94": 1.53}, "iao_charge": -0.07, "iao_charge_in_the_clean_stack": -0.07}], "distances_across_the_defect_angstrom": {"Ge94–H98": 1.53}, "largest_move_of_a_host_atom_angstrom": {"within 5 Å": 0.01, "beyond": 0.0}, "included_correction_for_periodic_images_eV": 0.0, "near_atoms_angstrom": {"Ge94": [-0.54, -0.53, -0.07], "H98": [0.54, 0.53, 0.07], "O173": [-0.97, -0.88, 1.62], "Ge86": [0.51, -2.33, -1.34], "Ge85": [-2.26, 0.47, -1.5], "O172": [1.53, 2.45, 1.27], "Ge73": [1.96, -0.91, -2.78], "Ge91": [2.39, 2.58, -0.29], "Si115": [-2.29, -1.66, 2.12], "Ge80": [-0.89, 1.91, -2.94], "Ge81": [3.36, 0.61, -1.43], "O175": [-2.89, 2.09, 1.28], "Ge88": [0.59, 3.39, -1.69], "O147": [-2.71, -2.59, 0.87], "Si129": [2.17, 1.99, 2.68], "O167": [1.06, 1.32, 3.62], "O157": [3.28, 0.91, 2.26], "Ge95": [-3.85, 1.7, -0.17], "O189": [-3.45, -0.62, 2.51]}}], "hydrogen's_vibrations_in_r²SCAN": {"charge": "0", "stretches_with_only_that_bond's_atoms_moving_per_cm": [{"bond": "Ge94–H98", "length_angstrom": 1.528, "with_H": {"harmonic": 2137, "anharmonic_fundamental": 2075}, "with_D": {"harmonic": 1522, "anharmonic_fundamental": 1490}}], "harmonic_modes_of_its_H_with_all_other_atoms_held_per_cm": [559, 711, 2124], "their_zero_point_energy_eV": {"H": 0.21, "D": 0.149}}, "run_times": ["r²SCAN relaxation in our DFT code, 36 runs (200 to 202 atoms): 65 to 635 s each on 16 vCPUs (AMD EPYC, AMD EPYC 9755, AMD EPYC 9R45, Intel Xeon, Intel Xeon 6975P-C).", "search of the defect's forms with the learned potential PET-MAD, 4 runs (200 to 202 atoms): 127 to 269 s each on 16 vCPUs (AMD EPYC).", "r²SCAN single point with a search for lower states in our DFT code, 8 runs (200 to 202 atoms): 143 to 407 s each on 16 vCPUs (AMD EPYC, AMD EPYC 9755, Intel Xeon).", "r²SCAN rough single points on the proposed forms in our DFT code, 7 runs (200 to 202 atoms): 52 to 175 s each on 16 vCPUs (AMD EPYC, Intel Xeon, Intel Xeon 6975P-C).", "HSE06 relaxation in our DFT code, 7 runs (200 to 202 atoms): 371 to 1,610 s each on 16 vCPUs (AMD EPYC, Intel Xeon).", "HSE06 single point with a search for lower states in our DFT code (201 atoms): 45 s on one H200.", "HSE06 relaxation in our DFT code, 2 runs (200 to 202 atoms): 601 to 781 s each on 32 vCPUs (Intel Xeon).", "HSE06 single point with a search for lower states in our DFT code, 3 runs (200 atoms): 40 to 48 s each on one H100.", "HISS single point with a search for lower states in our DFT code, 3 runs (200 to 201 atoms): 1,127 to 1,466 s each on 32 vCPUs (AMD EPYC, Intel Xeon).", "HISS single point with a search for lower states in our DFT code (201 atoms): 64 s on one H200.", "HISS single point with a search for lower states in our DFT code (200 atoms): 88 s on one H100.", "TASK single point with a search for lower states in our DFT code, 4 runs (200 to 201 atoms): 155 to 486 s each on 16 vCPUs (AMD EPYC, AMD EPYC 9755, Intel Xeon).", "relaxations with a learned potential, and not DFT, 7 runs (201 to 202 atoms): 4 to 13 s each on one shared H100.", "HSE06 single point with a search for lower states in our DFT code, 4 runs (201 to 202 atoms): 923 to 1,752 s each on 32 vCPUs (AMD EPYC 9755, Intel Xeon).", "r²SCAN displacements of hydrogen in our DFT code (201 atoms): 909 s on 16 vCPUs (Intel Xeon)."]}